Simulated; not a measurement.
{"series": "recombinative desorption, as the face changes (reaction: F* + H* → HF(g); crystal: Ge; cover of the other sites: H)", "what_changes": "the face", "about": "These values are gathered from the members' own records, and the series may have further members that aren't given here. A pair of members is compared in the methods that have both. The methods disagree on it if two put it in opposite orders, each by more than any stated margin, and it's otherwise too close to tell if one is within that margin. Signs are counted likewise. A percentage is null where the mean size is within the margin. Agreement between methods doesn't show that they're right.", "quantities": [{"quantity": "the barrier from the lowest earlier minimum on the surface to the saddle, in eV", "methods_and_checks": [{"for": ["(001)-2×1, at the two atoms of one dimer (Ge–F and Ge–H)", "(110), at two bonded surface atoms (Ge–F and Ge–H)"], "about": "Plane-wave PAW DFT on slabs in the DFT code, with no zero-point terms. A learned potential proposed the structures, r²SCAN+rVV10 converged them, and any other method is a single point on those. This sort of step missed our check against measurements. Against 6 measured barriers to the desorption of H₂ from Si, Ge and diamond, and of HCl and HBr from Ge, with zero-point terms added and the lowest of our mechanisms for each, r²SCAN+rVV10 was off by 0.33 eV on average (15% of their mean size), and too high in 4. On the same structures the error was 0.34 eV (15%) in HSE06-D3(BJ), 0.43 eV (19%) in rev-vdW-DF2, 0.49 eV (21%) in RPBE. Of 8 differences over 0.3 eV between those cases, r²SCAN+rVV10 had the right sign in 8, and was off by 0.63 eV (39%) on average. Most of the references rest on desorption peaks with an assumed prefactor, and are uncertain by about 15%. The largest misses, on diamond, are each for one mechanism. RPBE has no dispersion term, so can put a state that dispersion binds, as it does a large adsorbed molecule, far too high. The methods' agreement is therefore also counted without it. A value “on a cluster” is a hybrid's on the slab, corrected to the named method on a cluster that is cut from it, and so isn't independent of that hybrid's."}, {"for": ["(111), at two neighbouring top atoms (Ge–F and Ge–H)"], "about": "Plane-wave PAW DFT on slabs in the DFT code, with no zero-point terms. A learned potential proposed the structures, r²SCAN+rVV10 converged them, and any other method is a single point on those. This sort of step missed our check against measurements. Against 6 measured barriers to the desorption of H₂ from Si, Ge and diamond, and of HCl and HBr from Ge, with zero-point terms added and the lowest of our mechanisms for each, r²SCAN+rVV10 was off by 0.33 eV on average (15% of their mean size), and too high in 4. On the same structures the error was 0.34 eV (15%) in HSE06-D3(BJ), 0.43 eV (19%) in rev-vdW-DF2, 0.49 eV (21%) in RPBE. Of 8 differences over 0.3 eV between those cases, r²SCAN+rVV10 had the right sign in 8, and was off by 0.63 eV (39%) on average. Most of the references rest on desorption peaks with an assumed prefactor, and are uncertain by about 15%. The largest misses, on diamond, are each for one mechanism. RPBE has no dispersion term, so can put a state that dispersion binds, as it does a large adsorbed molecule, far too high. The methods' agreement is therefore also counted without it."}], "members": [{"member": "(001)-2×1, at the two atoms of one dimer (Ge–F and Ge–H)", "r²SCAN+rVV10": 1.78, "HSE06-D3(BJ)": 1.82, "rev-vdW-DF2": 1.53, "RPBE": 1.61, "ωB97M-V on a cluster": 1.97}, {"member": "(110), at two bonded surface atoms (Ge–F and Ge–H)", "r²SCAN+rVV10": 2.09, "CCSD(T) on a cluster": 2.31, "HSE06-D3(BJ)": 2.16, "rev-vdW-DF2": 1.88, "RPBE": 1.97, "ωB97M-V on a cluster": 2.28}, {"member": "(111), at two neighbouring top atoms (Ge–F and Ge–H)", "r²SCAN+rVV10": 1.88, "HSE06-D3(BJ)": 1.96, "rev-vdW-DF2": 1.57, "RPBE": 1.66}], "agreement": {"margin": 0.03, "all methods but RPBE and ωB97M-V on a cluster and CCSD(T) on a cluster": {"on_each_member's_sign": {"agree": 3, "disagree": 0}, "on_each_pair's_order": {"agree": 3, "disagree": 0}}, "all methods": {"on_each_member's_sign": {"agree": 3, "disagree": 0}, "on_each_pair's_order": {"agree": 3, "disagree": 0}}, "HSE06-D3(BJ) against r²SCAN+rVV10": {"on_each_member's_sign": {"agree": 3, "disagree": 0}, "on_each_pair's_order": {"agree": 3, "disagree": 0}, "mean_difference": 0.0633, "mean_absolute_difference_as_percent_of_the_mean_size": 3.3, "mean_absolute_difference_in_changes_between_members_as_percent_of_their_mean_size": 12.9}, "rev-vdW-DF2 against r²SCAN+rVV10": {"on_each_member's_sign": {"agree": 3, "disagree": 0}, "on_each_pair's_order": {"agree": 3, "disagree": 0}, "mean_difference": -0.257, "mean_absolute_difference_as_percent_of_the_mean_size": 13.4, "mean_absolute_difference_in_changes_between_members_as_percent_of_their_mean_size": 32.3}, "RPBE against r²SCAN+rVV10": {"on_each_member's_sign": {"agree": 3, "disagree": 0}, "on_each_pair's_order": {"agree": 3, "disagree": 0}, "mean_difference": -0.17, "mean_absolute_difference_as_percent_of_the_mean_size": 8.9, "mean_absolute_difference_in_changes_between_members_as_percent_of_their_mean_size": 32.3}, "ωB97M-V on a cluster against r²SCAN+rVV10": {"on_each_member's_sign": {"agree": 2, "disagree": 0}, "on_each_pair's_order": {"agree": 1, "disagree": 0}, "mean_difference": 0.19, "mean_absolute_difference_as_percent_of_the_mean_size": 9.8, "mean_absolute_difference_in_changes_between_members_as_percent_of_their_mean_size": 0.0}}}, {"quantity": "the largest rise on the whole way from the reactants to the products, any desorption included, in eV", "methods_and_checks": [{"for": ["(001)-2×1, at the two atoms of one dimer (Ge–F and Ge–H)", "(110), at two bonded surface atoms (Ge–F and Ge–H)"], "about": "Plane-wave PAW DFT on slabs in the DFT code, with no zero-point terms. A learned potential proposed the structures, r²SCAN+rVV10 converged them, and any other method is a single point on those. This sort of step missed our check against measurements. Against 6 measured barriers to the desorption of H₂ from Si, Ge and diamond, and of HCl and HBr from Ge, with zero-point terms added and the lowest of our mechanisms for each, r²SCAN+rVV10 was off by 0.33 eV on average (15% of their mean size), and too high in 4. On the same structures the error was 0.34 eV (15%) in HSE06-D3(BJ), 0.43 eV (19%) in rev-vdW-DF2, 0.49 eV (21%) in RPBE. Of 8 differences over 0.3 eV between those cases, r²SCAN+rVV10 had the right sign in 8, and was off by 0.63 eV (39%) on average. Most of the references rest on desorption peaks with an assumed prefactor, and are uncertain by about 15%. The largest misses, on diamond, are each for one mechanism. RPBE has no dispersion term, so can put a state that dispersion binds, as it does a large adsorbed molecule, far too high. The methods' agreement is therefore also counted without it. A value “on a cluster” is a hybrid's on the slab, corrected to the named method on a cluster that is cut from it, and so isn't independent of that hybrid's."}, {"for": ["(111), at two neighbouring top atoms (Ge–F and Ge–H)"], "about": "Plane-wave PAW DFT on slabs in the DFT code, with no zero-point terms. A learned potential proposed the structures, r²SCAN+rVV10 converged them, and any other method is a single point on those. This sort of step missed our check against measurements. Against 6 measured barriers to the desorption of H₂ from Si, Ge and diamond, and of HCl and HBr from Ge, with zero-point terms added and the lowest of our mechanisms for each, r²SCAN+rVV10 was off by 0.33 eV on average (15% of their mean size), and too high in 4. On the same structures the error was 0.34 eV (15%) in HSE06-D3(BJ), 0.43 eV (19%) in rev-vdW-DF2, 0.49 eV (21%) in RPBE. Of 8 differences over 0.3 eV between those cases, r²SCAN+rVV10 had the right sign in 8, and was off by 0.63 eV (39%) on average. Most of the references rest on desorption peaks with an assumed prefactor, and are uncertain by about 15%. The largest misses, on diamond, are each for one mechanism. RPBE has no dispersion term, so can put a state that dispersion binds, as it does a large adsorbed molecule, far too high. The methods' agreement is therefore also counted without it."}], "members": [{"member": "(001)-2×1, at the two atoms of one dimer (Ge–F and Ge–H)", "r²SCAN+rVV10": 1.78, "HSE06-D3(BJ)": 1.82, "rev-vdW-DF2": 1.53, "RPBE": 1.61, "ωB97M-V on a cluster": 1.97}, {"member": "(110), at two bonded surface atoms (Ge–F and Ge–H)", "r²SCAN+rVV10": 2.09, "CCSD(T) on a cluster": 2.31, "HSE06-D3(BJ)": 2.16, "rev-vdW-DF2": 1.88, "RPBE": 1.97, "ωB97M-V on a cluster": 2.28}, {"member": "(111), at two neighbouring top atoms (Ge–F and Ge–H)", "r²SCAN+rVV10": 2.07, "HSE06-D3(BJ)": 1.96, "rev-vdW-DF2": 1.6, "RPBE": 1.66}], "agreement": {"margin": 0.03, "all methods but RPBE and ωB97M-V on a cluster and CCSD(T) on a cluster": {"on_each_member's_sign": {"agree": 3, "disagree": 0}, "on_each_pair's_order": {"agree": 2, "disagree": 0, "too_close_to_tell": 1}}, "all methods": {"on_each_member's_sign": {"agree": 3, "disagree": 0}, "on_each_pair's_order": {"agree": 2, "disagree": 0, "too_close_to_tell": 1}}, "HSE06-D3(BJ) against r²SCAN+rVV10": {"on_each_member's_sign": {"agree": 3, "disagree": 0}, "on_each_pair's_order": {"agree": 2, "disagree": 0, "too_close_to_tell": 1}, "mean_difference": 0.0, "mean_absolute_difference_as_percent_of_the_mean_size": 3.7, "mean_absolute_difference_in_changes_between_members_as_percent_of_their_mean_size": 58.1}, "rev-vdW-DF2 against r²SCAN+rVV10": {"on_each_member's_sign": {"agree": 3, "disagree": 0}, "on_each_pair's_order": {"agree": 2, "disagree": 0, "too_close_to_tell": 1}, "mean_difference": -0.31, "mean_absolute_difference_as_percent_of_the_mean_size": 15.7, "mean_absolute_difference_in_changes_between_members_as_percent_of_their_mean_size": 83.9}, "RPBE against r²SCAN+rVV10": {"on_each_member's_sign": {"agree": 3, "disagree": 0}, "on_each_pair's_order": {"agree": 2, "disagree": 0, "too_close_to_tell": 1}, "mean_difference": -0.233, "mean_absolute_difference_as_percent_of_the_mean_size": 11.8, "mean_absolute_difference_in_changes_between_members_as_percent_of_their_mean_size": 93.5}, "ωB97M-V on a cluster against r²SCAN+rVV10": {"on_each_member's_sign": {"agree": 2, "disagree": 0}, "on_each_pair's_order": {"agree": 1, "disagree": 0}, "mean_difference": 0.19, "mean_absolute_difference_as_percent_of_the_mean_size": 9.8, "mean_absolute_difference_in_changes_between_members_as_percent_of_their_mean_size": 0.0}}}, {"quantity": "the reaction energy, in eV", "methods_and_checks": [{"for": ["(001)-2×1, at the two atoms of one dimer (Ge–F and Ge–H)", "(110), at two bonded surface atoms (Ge–F and Ge–H)"], "about": "Plane-wave PAW DFT on slabs in the DFT code, with no zero-point terms. A learned potential proposed the structures, r²SCAN+rVV10 converged them, and any other method is a single point on those. This sort of step missed our check against measurements. Against 6 measured barriers to the desorption of H₂ from Si, Ge and diamond, and of HCl and HBr from Ge, with zero-point terms added and the lowest of our mechanisms for each, r²SCAN+rVV10 was off by 0.33 eV on average (15% of their mean size), and too high in 4. On the same structures the error was 0.34 eV (15%) in HSE06-D3(BJ), 0.43 eV (19%) in rev-vdW-DF2, 0.49 eV (21%) in RPBE. Of 8 differences over 0.3 eV between those cases, r²SCAN+rVV10 had the right sign in 8, and was off by 0.63 eV (39%) on average. Most of the references rest on desorption peaks with an assumed prefactor, and are uncertain by about 15%. The largest misses, on diamond, are each for one mechanism. RPBE has no dispersion term, so can put a state that dispersion binds, as it does a large adsorbed molecule, far too high. The methods' agreement is therefore also counted without it. A value “on a cluster” is a hybrid's on the slab, corrected to the named method on a cluster that is cut from it, and so isn't independent of that hybrid's."}, {"for": ["(111), at two neighbouring top atoms (Ge–F and Ge–H)"], "about": "Plane-wave PAW DFT on slabs in the DFT code, with no zero-point terms. A learned potential proposed the structures, r²SCAN+rVV10 converged them, and any other method is a single point on those. This sort of step missed our check against measurements. Against 6 measured barriers to the desorption of H₂ from Si, Ge and diamond, and of HCl and HBr from Ge, with zero-point terms added and the lowest of our mechanisms for each, r²SCAN+rVV10 was off by 0.33 eV on average (15% of their mean size), and too high in 4. On the same structures the error was 0.34 eV (15%) in HSE06-D3(BJ), 0.43 eV (19%) in rev-vdW-DF2, 0.49 eV (21%) in RPBE. Of 8 differences over 0.3 eV between those cases, r²SCAN+rVV10 had the right sign in 8, and was off by 0.63 eV (39%) on average. Most of the references rest on desorption peaks with an assumed prefactor, and are uncertain by about 15%. The largest misses, on diamond, are each for one mechanism. RPBE has no dispersion term, so can put a state that dispersion binds, as it does a large adsorbed molecule, far too high. The methods' agreement is therefore also counted without it."}], "members": [{"member": "(001)-2×1, at the two atoms of one dimer (Ge–F and Ge–H)", "r²SCAN+rVV10": 1.8, "HSE06-D3(BJ)": 1.63, "rev-vdW-DF2": 1.39, "RPBE": 1.19, "ωB97M-V on a cluster": 1.8}, {"member": "(110), at two bonded surface atoms (Ge–F and Ge–H)", "r²SCAN+rVV10": 1.83, "CCSD(T) on a cluster": 1.71, "HSE06-D3(BJ)": 1.66, "rev-vdW-DF2": 1.4, "RPBE": 1.18, "ωB97M-V on a cluster": 1.82}, {"member": "(111), at two neighbouring top atoms (Ge–F and Ge–H)", "r²SCAN+rVV10": 2.07, "HSE06-D3(BJ)": 1.93, "rev-vdW-DF2": 1.6, "RPBE": 1.41}], "agreement": {"margin": 0.03, "all methods but RPBE and ωB97M-V on a cluster and CCSD(T) on a cluster": {"on_each_member's_sign": {"agree": 3, "disagree": 0}, "on_each_pair's_order": {"agree": 2, "disagree": 0, "too_close_to_tell": 1}}, "all methods": {"on_each_member's_sign": {"agree": 3, "disagree": 0}, "on_each_pair's_order": {"agree": 2, "disagree": 0, "too_close_to_tell": 1}}, "HSE06-D3(BJ) against r²SCAN+rVV10": {"on_each_member's_sign": {"agree": 3, "disagree": 0}, "on_each_pair's_order": {"agree": 2, "disagree": 0, "too_close_to_tell": 1}, "mean_difference": -0.16, "mean_absolute_difference_as_percent_of_the_mean_size": 8.4, "mean_absolute_difference_in_changes_between_members_as_percent_of_their_mean_size": 11.1}, "rev-vdW-DF2 against r²SCAN+rVV10": {"on_each_member's_sign": {"agree": 3, "disagree": 0}, "on_each_pair's_order": {"agree": 2, "disagree": 0, "too_close_to_tell": 1}, "mean_difference": -0.437, "mean_absolute_difference_as_percent_of_the_mean_size": 23.0, "mean_absolute_difference_in_changes_between_members_as_percent_of_their_mean_size": 22.2}, "RPBE against r²SCAN+rVV10": {"on_each_member's_sign": {"agree": 3, "disagree": 0}, "on_each_pair's_order": {"agree": 2, "disagree": 0, "too_close_to_tell": 1}, "mean_difference": -0.64, "mean_absolute_difference_as_percent_of_the_mean_size": 33.7, "mean_absolute_difference_in_changes_between_members_as_percent_of_their_mean_size": 18.5}, "ωB97M-V on a cluster against r²SCAN+rVV10": {"on_each_member's_sign": {"agree": 2, "disagree": 0}, "on_each_pair's_order": {"agree": 0, "disagree": 0, "too_close_to_tell": 1}, "mean_difference": -0.005, "mean_absolute_difference_as_percent_of_the_mean_size": 0.3, "mean_absolute_difference_in_changes_between_members_as_percent_of_their_mean_size": 33.3}}}]}